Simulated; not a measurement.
{"step": "cyclo[C(O)CCH2CHCCCH2CH2]* + O* → cyclo[C(O)CCHCHCCCH2CH2]* + OH*", "face": "Ir(100)", "about": "Part of a network of reactions for the thermal atomic layer deposition of Ir on itself. The slab was cut from the crystal at rev-vdW-DF2's lattice (a = 3.859 Å), and is 7.7 Å thick, with its lowest 60% of atoms held. In rev-vdW-DF2 its surface energy is 22% above that of the lowest face that was tried, (111). In rev-vdW-DF2's tests of this slab with Cl, CO and an adatom, a finer k-mesh than the energies' moved an energy of adsorption by up to 0.009 eV (0.5%), a wider cell (where the site was the same) by 0.02 eV (0.9%), and more held layers by 0.06 eV (3.3%), where the percentages are of those energies' mean size. This face is as it was cut. A real clean Ir(100) takes on a denser, nearly hexagonal top layer, which many adsorbates undo, and which wasn't calculated.", "method": "Plane-wave PAW DFT in our DFT code. rev-vdW-DF2 made the structures and vibrations, from starts that learned potentials proposed, and r²SCAN+rVV10, optB88-vdW and RPBE are single points on those structures. optB88-vdW is close kin to rev-vdW-DF2, so their agreement shows little, and RPBE has no dispersion, so it binds large fragments too weakly. A star marks what is adsorbed. Each fragment is alone in its cell on a clean face, where a film that grows is crowded and rough. Energies are electronic, with no zero-point energy unless they say so. The slab is Ir125, with its lowest 75 atoms held, in a cell of 1.86 nm² by 25 Å, with a dipole correction. Its k-mesh is 2×2 shifted for structures and 3×3 shifted for energies, which are extrapolated from a Gaussian smearing of 0.2 eV. Each energy had a search for lower electronic states. rev-vdW-DF2's also tested for a magnet, and the other methods have spin only where it found one. Wavenumbers are with the slab held still, so by the reduced mass the stretch of a bond to one of its atoms is too low, by up to about half where that atom is much the lighter. Reactants and products are each at their lowest found, and apart, from runs that aren't among those timed here. Atoms count as bonded within 1.22 times the sum of their covalent radii plus 0.1 Å, and hollows of different stacking aren't told apart.", "search": "The learned potential PET-MAD began 18 scans and 40 guesses with the bonds half made, and refined the lowest, which it also tried at 24 other places. Another learned potential climbed from 32 copies of the lowest tops. DFT tried 3 of the lowest paths, and a lower one may exist. Moves between sites and conformers are taken to be faster than the step. One calculator jumped between all these structures, which is the likely cause of any warning on its trajectory's energy.", "known_errors": ["Against 15 barriers of small molecules on Ru, Rh, Ir and NiAl, derived from measurements (three are those of functionals that match molecular beams, one of them RPBE), the mean absolute error was 0.41 eV (46% of the mean size) in rev-vdW-DF2, 0.50 (55%) in r²SCAN+rVV10, 0.35 (39%) in optB88-vdW and 0.16 (18%) in RPBE. On average rev-vdW-DF2 put the 7 from the gas 0.56 eV (77%) too low, the 5 splittings on the surface 0.29 eV (31%) too low and the 3 recombinations 0.28 eV (22%) too high. In rev-vdW-DF2, 29 differences between them of over 0.2 eV (0.87 on average) were 58% off, and 86% had the right sign. So rev-vdW-DF2 missed our pass mark (0.2 eV and 25%, with differences under 50% off and 85% right in sign). RPBE met it. Trends between faces are barely tested. No measured case had a halogen, a precursor or a large ligand, or was on Mo or a silicide.", "A random 162 steps were searched again on PET-MAD alone, about three times as hard and from another seed. In rev-vdW-DF2 its top was over 0.1 eV lower (about 14% of a typical barrier) in 24, and that much higher in 11. Only 10 of the lower ones were converged saddles that lead to the products, and those were at most 0.5 eV lower.", "As a test of the program alone, VASP made r²SCAN+rVV10 single points on the same structures for 1099 steps of smaller fragments without spin. Its barriers differed from our DFT code's by a mean 0.004 eV (0.6% of their mean size), and by at most 0.03."], "outcome": "The top is a saddle that was converged on DFT's forces, with a negative curvature along its mode. DFT relaxations from its two sides gave the structures before and after it. Those could stop at 0.05 eV/Å, so either may be a shelf and no true minimum.", "top_above_the_reactants_eV": {"rev-vdW-DF2": 1.32, "r²SCAN+rVV10": 1.34, "optB88-vdW": 1.4, "RPBE": 1.41, "range": "0.09 eV, 7% of their mean size (0.08 eV without RPBE)"}, "reaction_energy_eV": {"rev-vdW-DF2": -0.14, "r²SCAN+rVV10": -0.23, "optB88-vdW": -0.08, "RPBE": -0.14, "range": "0.15 eV, 102% of their mean size (0.15 eV without RPBE)", "signs": "agree"}, "rates": {"about": "By transition-state theory, at kT/h over the highest in free energy of the top and the two sides, with no tunnelling, diffusion or count of equivalent paths. Where two fragments meet, a constant is per site, and is to be multiplied by both coverages. The adsorbate's atoms vibrate harmonically on a rigid slab, with imaginary modes and those under 50 cm⁻¹ raised to that, which understates the entropy of what is loosely bound.", "°C": [200, 300, 400], "forward": {"rev-vdW-DF2_zero_point_change_to_the_top_eV": -0.15, "rev-vdW-DF2_prefactor_over_the_top_at_300_°C_per_s": "8.0e+12", "log10_rate_constant_per_s": {"rev-vdW-DF2": [0.4, 2.6, 4.2], "r²SCAN+rVV10": [0.2, 2.4, 4.0], "optB88-vdW": [-0.4, 2.0, 3.7], "RPBE": [-0.6, 1.8, 3.5], "range": [1.0, 0.8, 0.7], "range_without_RPBE": [0.8, 0.6, 0.5]}}, "backward": {"rev-vdW-DF2_zero_point_change_to_the_top_eV": -0.14, "rev-vdW-DF2_prefactor_over_the_top_at_300_°C_per_s": "5.9e+12", "log10_rate_constant_per_s": {"rev-vdW-DF2": [-1.3, 1.2, 2.9], "r²SCAN+rVV10": [-2.5, 0.2, 2.1], "optB88-vdW": [-1.5, 1.0, 2.8], "RPBE": [-2.3, 0.4, 2.2], "range": [1.2, 1.0, 0.8], "range_without_RPBE": [1.2, 1.0, 0.8]}}}, "in_rev-vdW-DF2": {"apart": {"cyclo[C(O)CCH2CHCCCH2CH2]*": "O to 2 Ir; C to 1 Ir (×2); C to 2 Ir (×3)", "O*": "O to 2 Ir", "OH*": "O to 2 Ir", "cyclo[C(O)CCHCHCCCH2CH2]*": "O to 2 Ir; C to 1 Ir (×3); C to 2 Ir (×3)"}, "along_the_path": {"before": {"eV_against_the_top_on_the_structures_mesh": -1.3, "parting_C4–H6_Å": 1.1, "forming_H6–O17_Å": 2.65, "bonded": "O to 2 Ir (×2); C to 1 Ir (×2); C to 2 Ir (×3)"}, "top": {"eV_against_the_top_on_the_structures_mesh": 0.0, "parting_C4–H6_Å": 1.41, "forming_H6–O17_Å": 1.17, "bonded": "O to 2 Ir (×2); C to 1 Ir (×2); C to 2 Ir (×3)"}, "after": {"eV_against_the_top_on_the_structures_mesh": -0.12, "parting_C4–H6_Å": 1.92, "forming_H6–O17_Å": 0.99, "bonded": "O to 2 Ir (×2); C to 1 Ir (×2); C to 2 Ir (×2); C to 3 Ir"}}, "at_the_top": {"bonds_to_the_slab_Å": {"O1–Ir(s)": [2.14, 2.23], "C2–Ir(s)": [2.42], "C3–Ir(s)": [2.08, 2.12], "C7–Ir(s)": [2.2], "C9–Ir(s)": [2.12, 2.22], "C10–Ir(s)": [2.02, 2.15], "O17–Ir(s)": [1.99, 2.1]}, "own_bonds_Å": {"O1–C2": 1.35, "C2–C3": 1.44, "C3–C4": 1.49, "C4–C7": 1.48, "C7–C9": 1.48, "C9–C10": 1.44, "C10–C11": 1.52, "C2–C14": 1.52, "C11–C14": 1.55, "H6–O17": 1.17}, "bader_charge_e": -1.43, "bader_charges_e": {"O1": -1.0, "C2": 0.53, "C3": -0.22, "C4": -0.12, "C7": -0.07, "C9": -0.25, "C10": -0.2, "C11": 0.05, "C14": 0.05, "O17": -0.84}, "work_function_eV": {"clean": 5.81, "with_it": 5.06}, "d_band_centre_of_the_bonded_atoms_when_clean_eV": -2.03, "largest_move_of_a_slab_atom_Å": 0.24, "wavenumbers_cm-1": "1185i 142 165 181 207 234 290 300 321 353 362 396 403 459 474 508 513 551 596 612 655 709 773 816 836 860 909 919 976 1008 1019 1051 1134 1168 1176 1201 1231 1244 1265 1280 1305 1327 1374 1403 1425 2921 2951 2975 2975 2993 3048", "structure_Å": "O1 0.00 0.00 1.67; C2 1.17 -0.58 2.01; C3 2.46 -0.01 1.71; C4 3.64 -0.21 2.59; H5 3.49 -0.08 3.67; H6 4.11 1.08 2.24; C7 4.70 -1.17 2.20; H8 5.60 -1.21 2.83; C9 4.28 -2.39 1.48; C10 2.90 -2.82 1.58; C11 2.17 -2.78 2.92; H12 2.92 -2.58 3.70; H13 1.75 -3.77 3.12; C14 1.03 -1.74 2.99; H15 0.97 -1.32 4.01; H16 0.06 -2.22 2.79; O17 4.11 2.00 1.51; Ir(s) -0.29 -1.34 0.03; Ir(s) -0.20 1.55 0.08; Ir(s) 2.45 -1.33 0.10; Ir(s) 2.51 1.51 0.24; Ir(s) 5.28 -1.15 0.08; Ir(s) 5.20 -3.89 0.13; Ir(s) 2.45 -4.03 0.03; Ir(s) 5.34 1.55 0.02"}}, "notes": ["Whatever has over nine atoms other than H is in a wider cell than the rest. Each energy is taken against its own cell's clean slab."], "run_times": ["a search for a fragment's poses with the learned potential PET-MAD (141 atoms): 1,276 s on 16 vCPUs (AMD EPYC).", "a search for a step's saddles with the learned potential PET-MAD (142 atoms): 2,585 s on 16 vCPUs (AMD EPYC).", "rev-vdW-DF2 search for a saddle and its ends in our DFT code, with the learned potential PET-MAD choosing the steps (142 atoms): 2,132 s on 16 vCPUs (AMD EPYC).", "rev-vdW-DF2 relaxation of a slab in our DFT code (125 atoms): 186 s on 16 vCPUs (Intel Xeon).", "a run of our DFT code that needed more memory, 2 runs (125 to 142 atoms): 450 to 744 s each on 16 vCPUs (Intel Xeon).", "rev-vdW-DF2 single point on a slab in our DFT code, with a search for lower electronic states, 2 runs (125 to 142 atoms): 424 to 863 s each on 32 vCPUs (AMD EPYC, Intel Xeon).", "r²SCAN+rVV10 single point on a slab in our DFT code, with a search for lower electronic states, 2 runs (125 to 142 atoms): 405 to 844 s each on 16 vCPUs (AMD EPYC, Intel Xeon).", "optB88-vdW single point on a slab in our DFT code, with a search for lower electronic states, 2 runs (125 to 142 atoms): 155 to 295 s each on 16 vCPUs (AMD EPYC).", "RPBE single point on a slab in our DFT code, with a search for lower electronic states, 2 runs (125 to 142 atoms): 231 to 237 s each on 16 vCPUs (Intel Xeon).", "rev-vdW-DF2 single point on a slab in our DFT code, with a search for lower electronic states (125 atoms): 291 s on 16 vCPUs (Intel Xeon).", "searches for saddles and their ends with a learned potential, and not DFT (142 atoms): 7 s on one shared H100.", "rev-vdW-DF2 force constants of an adsorbate by finite differences in our DFT code, 3 runs (142 atoms): 1,750 to 4,926 s each on 16 vCPUs (AMD EPYC, Intel Xeon)."]}